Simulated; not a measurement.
{"series": "Core levels of the products of the adsorption of the compounds MF6 on fluorinated wurtzite ZnO(10-10), with 11.9 F per nm²", "what_changes": "the central atom M", "about": "These values are gathered from the members' own records, and the series may have further members that aren't given here. A pair of members is compared in the methods that have both. The methods disagree on it if two put it in opposite orders, each by more than any stated margin, and it's otherwise too close to tell if one is within that margin. Signs are counted likewise. A percentage is null where the mean size is within the margin. Agreement between methods doesn't show that they're right.", "quantities": [{"quantity": "F 1s binding energy from the clean face's vacuum level, in eV", "methods_and_checks": ["Plane-wave PAW DFT in VASP 6.6.1, as the difference of total energies with and without a core hole, corrected on a surface for the hole's periodic images. Each functional takes the same structure, which r²SCAN+rVV10 in our DFT code relaxed, mostly from a learned potential's proposal. Each element's binding energies are tied to one measured line, so the functionals' agreement on their size shows little, and it's their changes between members that test them. The runs have a frozen core, and on our test molecules r²SCAN's 2p shifts of Al, Si, P and S were on average 6 to 7% larger than all-electron PySCF's, by up to 0.6 eV, and some metals' were off by as large a share or more. A small shift whose initial- and final-state parts nearly cancel can be off by a larger one. A member with unlike atoms of an element gives the sort that its note names. Unless the quantity names an element, that atom can be of another element from one member to the next, as the one that binds comes first. Outside metals each face has its own zero, its vacuum level, so a change of binding energy between faces includes that of their potentials, and spectra wouldn't show it as it stands. Members can differ in their site and coverage, and their own records have the known errors."], "members": [{"member": "MoF6", "note": "1s of F, bonded to 2 Zn of the surface; its sort is unchecked against measurements", "r²SCAN": 691.9, "HSE06": 691.95, "PBEsol": 691.66}, {"member": "WF6", "note": "1s of F in F6W, bonded to W, and to 2 Zn of the surface; its sort is unchecked against measurements", "r²SCAN": 692.11, "HSE06": 692.2, "PBEsol": 691.86}], "agreement": {"margin": 0.1, "all methods": {"on_each_member's_sign": {"agree": 2, "disagree": 0}, "on_each_pair's_order": {"agree": 1, "disagree": 0}}, "HSE06 against r²SCAN": {"on_each_member's_sign": {"agree": 2, "disagree": 0}, "on_each_pair's_order": {"agree": 1, "disagree": 0}, "mean_difference": 0.07, "mean_absolute_difference_as_percent_of_the_mean_size": 0.0, "mean_absolute_difference_in_changes_between_members_as_percent_of_their_mean_size": 19.0}, "PBEsol against r²SCAN": {"on_each_member's_sign": {"agree": 2, "disagree": 0}, "on_each_pair's_order": {"agree": 1, "disagree": 0}, "mean_difference": -0.245, "mean_absolute_difference_as_percent_of_the_mean_size": 0.0, "mean_absolute_difference_in_changes_between_members_as_percent_of_their_mean_size": 4.8}}}, {"quantity": "shift from the substrate's own line, of a surface atom that the species has changed, in eV", "methods_and_checks": ["Plane-wave PAW DFT in VASP 6.6.1, as the difference of total energies with and without a core hole, corrected on a surface for the hole's periodic images. Each functional takes the same structure, which r²SCAN+rVV10 in our DFT code relaxed, mostly from a learned potential's proposal. Each element's binding energies are tied to one measured line, so the functionals' agreement on their size shows little, and it's their changes between members that test them. The runs have a frozen core, and on our test molecules r²SCAN's 2p shifts of Al, Si, P and S were on average 6 to 7% larger than all-electron PySCF's, by up to 0.6 eV, and some metals' were off by as large a share or more. A small shift whose initial- and final-state parts nearly cancel can be off by a larger one. A member with unlike atoms of an element gives the sort that its note names. Unless the quantity names an element, that atom can be of another element from one member to the next, as the one that binds comes first. Outside metals each face has its own zero, its vacuum level, so a change of binding energy between faces includes that of their potentials, and spectra wouldn't show it as it stands. Members can differ in their site and coverage, and their own records have the known errors."], "members": [{"member": "MoF6", "note": "2p3/2 of surface Zn bonded to 2 F and O, and to 2 F of the species; its sort is unchecked against measurements", "r²SCAN": 0.99, "HSE06": 1.07, "PBEsol": 0.84}, {"member": "WF6", "note": "2p3/2 of surface Zn bonded to O and 2 F, and to 2 F of the species; its sort is unchecked against measurements", "r²SCAN": 1.16, "HSE06": 1.23, "PBEsol": 0.99}], "agreement": {"margin": 0.1, "all methods": {"on_each_member's_sign": {"agree": 2, "disagree": 0}, "on_each_pair's_order": {"agree": 1, "disagree": 0}}, "HSE06 against r²SCAN": {"on_each_member's_sign": {"agree": 2, "disagree": 0}, "on_each_pair's_order": {"agree": 1, "disagree": 0}, "mean_difference": 0.075, "mean_absolute_difference_as_percent_of_the_mean_size": 7.0, "mean_absolute_difference_in_changes_between_members_as_percent_of_their_mean_size": 5.9}, "PBEsol against r²SCAN": {"on_each_member's_sign": {"agree": 2, "disagree": 0}, "on_each_pair's_order": {"agree": 1, "disagree": 0}, "mean_difference": -0.16, "mean_absolute_difference_as_percent_of_the_mean_size": 14.9, "mean_absolute_difference_in_changes_between_members_as_percent_of_their_mean_size": 11.8}}}]}